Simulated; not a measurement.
{"formula": "SiH3I", "space_group": "P2_1/c", "property": "Bader charges", "method": {"name": "r²SCAN+rVV10, with Bader's analysis of the density", "program": "our DFT code", "known_error": "In our tests on over 100 crystals, our DFT code's and VASP's mean charges of an element differed by 0.01 e in the median, and by about 0.3 e at most, in perchlorates, where our DFT code's match a calculation with all the electrons."}, "notes": ["A Bader charge is not an oxidation state: in a salt it's usually smaller, and in an alloy it also counts how the atoms share the space.", "Our own script averages the atoms' charges, and gives any maximum of the density on a bond between two like atoms of a non-metal or metalloid to those atoms.", "The values leave out spin–orbit coupling.", "The remaining notes are on the crystal's structure and ground state.", "In a crystal of molecules, the gap in r²SCAN+rVV10 was typically 35 to 45% narrower than by G₀W₀ in our tests.", "With spin–orbit coupling a gap in r²SCAN+rVV10 is usually too narrow, so it needn't be nearer the real one than the gap without."], "structure": {"cell": {"a": 4.474, "b": 8.256, "c": 10.521, "beta": 102.49}, "sites": [["Si", "4e", 0.0598, 0.0721, 0.2932], ["H", "4e", 0.0869, 0.0375, 0.6275], ["H", "4e", 0.1669, 0.6673, 0.3003], ["H", "4e", 0.2785, 0.5138, 0.7301], ["I", "4e", 0.3659, 0.2292, 0.9435]], "relaxed_in": "r²SCAN+rVV10", "starting_structure": "a measured one from the Crystallography Open Database"}, "values": {"mean_charges_e": {"Si": 2.62, "H": -0.67, "I": -0.59}, "mean_basin_volumes_Å3": {"Si": 7.2, "H": 12.6, "I": 49.9}}, "ground_state": {"method": "r²SCAN+rVV10", "program": "our DFT code", "energy_above_hull_meV_per_atom": 0, "magnetic_order": "none"}, "run_times": {"this_property": ["Our DFT code, r²SCAN+rVV10 single point with Bader charges (20 atoms, 108 k-points): 14 s on 16 vCPUs (AMD EPYC)."]}}